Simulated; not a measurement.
{"formula": "PdSO4", "space_group": "C2/c", "property": "point defect", "of": {"defect": "interstitial Li"}, "method": {"name": "HSE06 supercell at one k-point, with the atoms held where r²SCAN left them after a search in PBEsol, and corrected for its size", "program": "VASP 6.6.1, with our DFT code for the band gap and the permittivities, and pydefect 0.10.1 for the correction", "known_error": "This sort of defect wasn't checked systematically, but donors' levels deeper than 0.1 eV were 0.3 eV from measured ones on average, and anion vacancies' 0.5 eV."}, "notes": ["Charges from +1 to −1 were calculated, in a supercell of 48 atoms whose images lie 9.6 Å apart. There, at one mean-value k-point, away from Γ, VASP relaxed six defect structures with PBEsol, and then, with r²SCAN, the best at each charge that the defect held. A relaxation stops, often at its first step in the second functional, once it is predicted to gain under 4 meV more in the first or 8 meV in the second, and that gain is counted. One that runs out of steps may have up to 50 meV left. The size correction (after Kumagai and Oba) uses a static permittivity of 5.1 to 6.4 by axis.", "Only its likeliest places were calculated, so a lower one may have been missed. Only the nearest neighbours are listed, so longer bonds may be left out.", "In such a compound of Pd, HSE06's gap may be too wide as well as too narrow, and the levels' depths err with it.", "The remaining notes are on the crystal's structure and ground state.", "In our tests on compounds of Rh, Ir, Pd, Pt or Au with oxygen or a halogen, the gap in r²SCAN was typically 30 to 50% narrower than HSE06's, which may itself be too wide."], "caution": "Some of these results are doubtful; see the notes after them.", "structure": {"cell": {"a": 7.471, "b": 6.02, "c": 7.691, "beta": 99.67}, "sites": [["Pd", "4c", 0.25, 0.25, 0], ["S", "4e", 0, 0.0779, 0.25], ["O", "8f", 0.0135, 0.2173, 0.0932], ["O", "8f", 0.1682, 0.0577, 0.7856]], "relaxed_in": "r²SCAN", "starting_structure": "a calculated one from the Materials Project"}, "values": {"host_band_gap_eV": 3.15, "stable_charges": [1, 0], "further_charges_may_be_stable": true, "transition_levels": [{"charges": "+1/0", "above_valence_band_eV": 2.04, "below_conduction_band_eV": 1.11}]}, "ground_state": {"method": "r²SCAN", "program": "our DFT code", "energy_above_hull_meV_per_atom": 9, "magnetic_order": "none"}, "notes_on_the_results": {"notes": ["VASP then ran HSE06 on two of the defect's structures and on the perfect cell, with the atoms held. Those are the states that were stable in r²SCAN or might become so, and the hybrid hasn't tested any other charge. The valence-band top is the perfect cell's highest level, moved by r²SCAN's step from its k-point to the true top, and the gap of 3.2 eV is HSE06's by our DFT code.", "As the Fermi level rises through the gap, the defect's charge goes from +1 to 0. (+1/0) lies 2.04 eV above the valence-band top and 1.11 eV below the conduction-band bottom. No negative state was found to be stable in the gap (but no starting structure put a second electron into the first one's distortion).", "Counting from the valence-band top, the study from r²SCAN's energies, in the same gap, has (+1/0) at 1.90 eV. That study's energy at a charge of 0 isn't plain r²SCAN's, whose self-interaction tends to spread a carrier. The trapped electron's energy is taken from its orbital, as calculated in the same structure without that carrier.", "At a charge of +1, it has 4 O at 2.01 to 2.26 Å. At a charge of 0, with one unpaired electron and 85% of the atoms' spin on one Pd, it has 4 O at 1.98 to 2.32 Å.", "At a charge of 0, HSE06 leaves a force of 1.0 eV/Å, net of any in the perfect cell, on an atom, so that state might gain up to some tenths of an eV by relaxing. With self-interaction taken out, the study in r²SCAN traps an electron 1.25 eV from the conduction-band bottom, at a charge of 0. Methods can differ by half an eV or more on such a carrier, even on one structure.", "The remaining notes are on the crystal's structure and ground state.", "The crystal lies 9 meV per atom above another structure of this formula, one from OQMD in space group P4_2/m."]}, "run_times": {"this_property": ["Our DFT code, r²SCAN single point (12 atoms, 63 k-points): 6 s on 4 vCPUs (Intel Xeon Platinum 8488C).", "Our DFT code, HSE06 single point (12 atoms, 108 k-points): 41 s on 16 vCPUs (Intel Xeon).", "Our DFT code, r²SCAN single point with band energies (12 atoms, 108 k-points, bands at 4 k-points): 6 s on 4 vCPUs (AMD EPYC 9R45).", "Our DFT code, r²SCAN DFPT Γ-point phonons, permittivity and Born charges with their ground state (12 atoms, 147 k-points, further k-points of its own for the field's response): 6.8 min on 4 vCPUs (AMD EPYC 7R43).", "pydefect, finite-size charge corrections, 15 runs: 2 to 4 s each on 4 vCPUs (AMD EPYC), summing to 34 s.", "Its runs, timed or not, include those on the perfect crystal, and the semilocal search for the defect's structures."]}}